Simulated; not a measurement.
{"formula": "Ba3SiO", "space_group": "Pnma", "property": "surface energy and band edges", "of": {"face": "(0 1 0)", "terminations": ["BaSi, with Ba at 2.27 Å beneath it as cut", "Ba, with O at 0.40 Å beneath it as cut"]}, "method": {"name": "r²SCAN+rVV10 on a slab", "program": "dft"}, "notes": ["The cut breaks 10.6 Ba–Si (3.32 to 3.78 Å) and 3.5 Ba–O (2.73 Å) bonds per nm², for the two new faces together.", "The slab's two sides differ, so its energy and stress are their means, and any pair of numbers is in the order of the terminations.", "The slab is bare and stoichiometric. A learned potential (PET-OMat) chose its cut."], "caution": "Some of these results are doubtful; see the notes after them.", "structure": {"cell": {"a": 7.574, "b": 10.689, "c": 7.505}, "sites": [["Ba", "4c", 0.0147, 0.25, 0.0726], ["Ba", "8d", 0.2161, 0.0378, 0.7153], ["Si", "4c", 0.4698, 0.25, 0.9904], ["O", "4a", 0, 0, 0]], "relaxed_in": "r²SCAN+rVV10", "starting_structure": "a calculated one from the Materials Project", "slab": {"atoms": 40, "thickness_A": 21.4, "surface_cell": {"a": 7.5, "b": 7.57, "gamma": 90.0}}}, "values": {"mean_surface_energy_J_per_m2": null, "ionisation_energy_eV": null, "electron_affinity_eV": null}, "ground_state": {"method": "r²SCAN+rVV10", "program": "dft", "energy_above_hull_meV_per_atom": 0, "magnetic_order": "none"}, "notes_on_the_results": {"notes": ["As cut, the slab seems to have an electric field inside, from a polar cut or from charge that passes between its sides, and it wasn't relaxed. Another termination of this face needn't have one. Such a field tilts a slab's levels, and makes its energy depend on its thickness. So its figures are unreliable, and none is given as a value.", "The remaining notes are on the crystal's structure and ground state.", "In r²SCAN+rVV10, a gap as narrow as this crystal's is often half the real one, or less."], "on_the_method": {"known_error": "None applies, since it gives no value."}}, "run_times": {"this_property": ["The learned potential PET-OMat, first guess at the structure, which DFT may not use (20 atoms): 7 s on 4 vCPUs (Intel Xeon).", "The learned potential PET-OMat, screening and relaxations of candidate slabs, 3 runs (at most 128 atoms): from 52 s (1 face) to 7.8 min (12 faces) on 16 vCPUs (AMD EPYC), summing to 9.8 min.", "r²SCAN+rVV10 relaxation in a fixed cell, 7 runs (cell with vacuum): from 38 s (40 atoms, 9 k-points, 6 steps) to 4.2 min (80 atoms, 15 k-points, 5 steps) on 16 vCPUs (AMD EPYC), summing to 11 min.", "r²SCAN+rVV10 single point, 19 runs: from 7 s (20 atoms, 60 k-points) to 6.6 min (80 atoms, 32 k-points, cell with vacuum) on 16 vCPUs (AMD EPYC), summing to 24 min.", "r²SCAN+rVV10 single point with band energies, 3 runs (cell with vacuum): from 1.9 min (60 atoms, 12 k-points, bands at 14 k-points) to 8.7 min (80 atoms, 32 k-points, bands at 17 k-points) on 16 vCPUs (AMD EPYC), summing to 13 min.", "r²SCAN+rVV10 single point with band energies, 2 runs (20 atoms, bands at 1 k-point): 14 s (24 k-points) and 17 s (32 k-points) on 4 vCPUs (AMD EPYC).", "HSE06 single point with band energies (20 atoms, 24 k-points, bands at 1 k-point): 27 s on 32 vCPUs (AMD EPYC).", "HSE06 single point, 3 runs (40 atoms, 6 k-points, cell with vacuum): 24 to 42 min each on 16 vCPUs (AMD EPYC), summing to 1.7 h.", "Together these used 42 vCPU-hours.", "These runs were for 4 cuts of its faces together."]}}